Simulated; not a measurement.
{"formula": "Ba2Ag3In4Sn", "space_group": "P-4m2", "property": "orbital make-up of the electronic states", "method": {"name": "r²SCAN, with Löwdin's projections of the states", "program": "our DFT code", "known_error": "In our tests on 61 crystals, our DFT code and VASP agreed within 0.05 eV on a centre and 1 point on a share nine times in ten, but another choice of orbitals often changes a share by 10 to 60% of itself, and typically moves a centre by 0.1 eV, or by 0.3 for an early metal's d and 0.7 for a metal's p."}, "notes": ["Our DFT code projects the states on free atoms' orbitals, made orthogonal by Löwdin's method, and our own script averages over energy, so counts and shares are approximate.", "A shell's centre is the mean energy of the middle 80% of its filled states, over all its element's atoms, and its marks are the means around their 10% and 90% points. Its count includes its share of the bonds, so a formally empty shell has one too.", "Energies are from the Fermi level, and states are counted down to −12 eV, or −17 for Ba 5p, In 5s, In 5p, Sn 5s and Sn 5p. A shell may have gaps between its marks, so its centre is a mean and needn't be a level. Weight in a distant band can pull a mark far out, and the centre too.", "Densities of states are of both spins, and are converged to about 5%, except beside narrow peaks and in dips. Those at the Fermi level are averaged over about 0.1 eV, so beside a steep edge they take in its tail.", "The rest of the states lies in shells that aren't named, such as most elements' outer s, or in no orbital, as between the atoms. Most metals' empty p shells aren't projected on, so their neighbours' counts and shares take in part of that weight.", "The empty d shell of Ba is projected on for the shares, and not for the counts.", "The d shell of Ba is wide enough to take in part of the neighbours' states, so its weight at the Fermi level can be too high.", "These states are calculated without spin–orbit coupling, which would split Ba 5p, In 5p and Sn 5p."], "structure": {"cell": {"a": 4.776, "c": 12.102}, "sites": [["Ba", "2g", 0, 0.5, 0.254], ["Ag", "1a", 0, 0, 0], ["Ag", "2g", 0, 0.5, 0.6295], ["In", "1c", 0.5, 0.5, 0.5], ["In", "1d", 0, 0, 0.5], ["In", "2g", 0, 0.5, 0.8596], ["Sn", "1b", 0.5, 0.5, 0]], "relaxed_in": "r²SCAN", "starting_structure": "a calculated one from the Alexandria database"}, "values": {"filled_shells": {"Ba 5p": {"electrons_per_atom": 6.0, "centre_eV": -13.86, "lower_mark_eV": -14.0, "upper_mark_eV": -13.6}, "Ag 4d": {"electrons_per_atom": 9.8, "centre_eV": -4.94, "lower_mark_eV": -5.5, "upper_mark_eV": -4.3}, "In 5s": {"electrons_per_atom": 1.4, "centre_eV": -5.32, "lower_mark_eV": -7.9, "upper_mark_eV": -1.6}, "In 5p": {"electrons_per_atom": 2.5, "centre_eV": -2.29, "lower_mark_eV": -6.7, "upper_mark_eV": -0.3}, "Sn 5s": {"electrons_per_atom": 1.4, "centre_eV": -7.47, "lower_mark_eV": -9.1, "upper_mark_eV": -3.1}, "Sn 5p": {"electrons_per_atom": 2.9, "centre_eV": -2.96, "lower_mark_eV": -6.6, "upper_mark_eV": -0.7}}, "states_at_the_fermi_level_per_eV_per_atom": 0.47, "mean_states_per_eV_per_atom_in_ranges_from_the_fermi_level": {"−1.5 to 0 eV": 0.46, "−0.3 to 0 eV": 0.49, "0 to 0.3 eV": 0.47, "0 to 1.5 eV": 0.35}, "shares_at_the_fermi_level_percent": {"In 5p": 50, "Ba 5d": 25, "Sn 5p": 6, "In 5s": 4, "Ag 4d": 4, "Sn 5s": 1, "the rest": 9}, "states_at_the_fermi_level_per_eV_per_atom_of_its_element": {"Ba 5d": 0.6, "Ag 4d": 0.06, "In 5s": 0.052, "In 5p": 0.58, "Sn 5s": 0.053, "Sn 5p": 0.28}}, "ground_state": {"method": "r²SCAN", "program": "our DFT code", "energy_above_hull_meV_per_atom": 40, "magnetic_order": "none"}, "notes_on_the_results": {"notes": ["Within 1.5 eV of the Fermi level the density of states, per eV and atom and averaged over about 0.1 eV, is highest (0.65) at −0.50 eV. It stays above half of that from −2.53 to +0.42 eV, which reaches beyond those 1.5 eV. Within 1.5 eV of the Fermi level it is lowest (0.22) at +1.30 eV."]}, "run_times": {"this_property": ["Our DFT code, r²SCAN single point with density of states, 2 runs (10 atoms, 192 k-points, 1,176-point k-mesh for the density of states): 37 to 50 s each on 16 vCPUs (AMD EPYC).", "Of these, the runs added for the analysis of the shells (methods run: r²SCAN) used 9.9 vCPU-minutes.", "Of these, the runs added for the analysis of the Fermi level (methods run: r²SCAN) used 13 vCPU-minutes.", "A calculation may also rest on runs that weren't added for it."]}}